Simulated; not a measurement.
{"what": "One Ar atom of 25 eV hits Si₀.₅Ge₀.₅(100)-(2×1), with one H on each dimer atom, after adding 4.9 HCl per nm², along the normal, as an ion from a plasma would", "aimed_at": "point 1 of an evenly scattered sequence", "series": "Other records change one of the energy, the projectile, the angle, the aim and the surface.", "method": "Born–Oppenheimer dynamics on r²SCAN forces from plane-wave PAW DFT in VASP, at a cutoff of 400 eV, with the PAW files Si_GW, Ge_d, H_GW, Cl_h and Ar_GW, the Γ point, Gaussian smearing of 0.08 eV and no dipole correction. Our script moved the atoms by velocity Verlet, with a varying time step. The slab was relaxed in r²SCAN, to forces of 0.04 eV/Å, and starts at rest, with no thermal or zero-point motion. The Ar arrives as a neutral atom with 25 eV far from the surface, and stands for an ion that has been neutralised on its way in. The atoms at the slab's back are on weak springs, with friction and a mass of at least 16 daltons, so that they take up the shock as a deep solid would. Atoms over 6.3 Å to the side of the first contact have a weaker friction, which takes up what would have spread sideways, unless the projectile has touched them or they're off their sites. Spin-polarised states are tried as atoms come loose. They're also tried every 70 steps while a bond is broken. From 104 fs on, up to 32 more trials come every four steps while a recoil of B, C, N, O, S, Se, Mo or W that has been torn from its bonds has no moment, or has come back with a high spin (when a lower one is tried), and up to 20 of them every ten steps while a bond is broken and there's no spin. A torn recoil counts as loose. If a trial's state is lower, and the atom or group that gains the moment is loose, that gets the difference back as motion, having been pulled back by too high a state. Otherwise the difference is lost. Whatever comes clear of the slab is taken out of the cell, and its energy is corrected for the rest of its way by calculating it and the slab apart. The run ends 60 fs after the last atom had 1 eV or was on its way out, or at a limit of time or steps. It goes on for up to 510 fs after the hardest collision while a halogen, or a projectile heavier than He, is driven in and most of the energy is potential, since it may then rebound. If a bond has changed, an atom other than H is over 2 Å from its place, or the slab has gained or lost an atom, it's then relaxed with its back held, which is a sudden quench.", "surface": "The slab was cut from the bulk crystal, with 7 atomic layers and an H-capped back. The lowest 2 layers and their H are held. The alloy is one random arrangement, with each layer half Ge and every dimer Si–Ge, whereas Ge gathers at a real face. The modified layer is the lowest of 13,200 structures that a search on learned potentials tried, of which r²SCAN+rVV10 in our DFT code relaxed and ranked the best. It needn't be the form that a plasma leaves. For this impact it was repeated sideways, to 2 times the area. The cell is Ge₅₆Si₅₆Cl₁₂H₆₀, over 245 Å², and 12.6 Å thick. Here only 64 atoms count as its back, and the rest are free. Before the impact, as judged by distance, 12 of the cell's 12 Cl atoms are already bonded to the host (as 2 SiCl, 2 SiCl₂ and 2 SiCl₃).", "known_errors": "This is one trajectory, and no yield or mean. The first collision changes smoothly with the aim and the energy, but what leaves and what damage stays can change wholly with a shift of a few tenths of an Å, as a real surface's vibrations would bring. The surface is undamaged, where one under a plasma is soon disordered. The electrons stay in their ground state, so an ion's neutralisation energy and any heating of the electrons are left out. Along the part of its path that lies no more than 1 Å outside the slab, Lindhard and Scharff's formula puts the projectile's loss to them at 3.2 eV (13% of its energy), which is only a rough guide for so slow an atom. The usual cells' sizes and frictions were tested with the learned potential NEP89 and a ZBL repulsion, on 780 impacts of Ar at 25 to 75 eV on 13 surfaces, against cells of about 800 to 1,500 atoms, which for the amorphous ones were wider but no deeper. The projectile's fate was the same in 97%, and the energy that it kept differed by a mean 0.4% of the impact's. Where either cell lost an atom off its top, both lost as many in about 70%. The counts of broken bonds differed by 28% of their mean. This sort of impact hasn't been checked against measurements.", "doubts": ["Some of these results are doubtful; see the notes after them."], "depths": "Depths count down from the host's top, which is the highest atom of its own elements in the slab at rest, outside any loose molecule, and are negative above that. Bonds are judged by distance.", "first_atoms_near_the_line_of_flight_in_r²SCAN": [{"atom": "H", "depth_Å": 1.79, "off_the_line_by_Å": 0.76, "bonded_to": "1 Ge", "its_shortest_bond_Å": 1.53, "Bader_charge_e": -0.29}, {"atom": "H", "depth_Å": 1.28, "off_the_line_by_Å": 1.68, "bonded_to": "1 Si", "its_shortest_bond_Å": 1.47, "Bader_charge_e": -0.61}, {"atom": "H", "depth_Å": 2.85, "off_the_line_by_Å": 1.73, "bonded_to": "1 Si", "its_shortest_bond_Å": 1.49, "Bader_charge_e": -0.61}, {"atom": "Ge", "depth_Å": 4.89, "off_the_line_by_Å": 1.94, "bonded_to": "3 Ge and 1 Si", "its_shortest_bond_Å": 2.41, "Bader_charge_e": -0.1}], "outcome_in_r²SCAN": "The Ar is reflected, and keeps 2.53 eV (10.1% of its energy). Nothing else leaves within 417 fs. No bond is left broken or new.", "the_trajectory_in_r²SCAN": {"fs": 417, "steps": 400, "the_projectile's_greatest_depth_Å": 4.64, "its_closest_approaches_Å": {"Cl": 2.18, "Ge": 2.29, "H": 1.85, "Si": 1.97}, "falls_to_a_lower_electronic_state": ["0.19 eV at 81 fs"], "what_came_clear": [{"what": "Ar", "through": "the top", "clear_after_fs": 413, "kinetic_energy_far_away_eV": 2.53, "degrees_from_the_normal": 37, "turned_by_degrees": 143, "cost_of_the_rest_of_its_way_when_taken_out_eV": 0.01}], "greatest_kinetic_energy_of_one_of_the_slab's_atoms_eV": {"Si": {"in_the_trajectory": 2.15, "from_a_head-on_collision_of_two_free_atoms": 24.24}, "Ge": {"in_the_trajectory": 1.81, "from_a_head-on_collision_of_two_free_atoms": 22.89}, "H": {"in_the_trajectory": 1.29, "from_a_head-on_collision_of_two_free_atoms": 2.4}, "Cl": {"in_the_trajectory": 2.42, "from_a_head-on_collision_of_two_free_atoms": 24.91}}, "where_the_energy_is_at_the_end_eV": {"the_motion_of_all_that_left": 2.53, "the_motion_of_all_that_stayed": 9.96, "potential_energy": 8.53, "taken_up_by_friction": 4.0, "lost_in_changes_of_electronic_state": 0.19, "lost_by_the_total's_error": -0.21}, "some_steps": {"columns": ["fs", "the projectile's depth, Å", "its kinetic energy, eV", "its nearest atom, Å", "the slab's kinetic energy, eV", "the potential energy, eV"], "rows": [[1.2, -3.4, 25.02, "Cl 3.70", 0.0, -0.01], [7.1, -2.75, 24.97, "Cl 3.21", 0.0, 0.04], [13.0, -2.11, 24.62, "Cl 2.81", 0.0, 0.4], [19.0, -1.46, 23.43, "Cl 2.52", 0.04, 1.56], [25.0, -0.83, 21.15, "Cl 2.24", 0.35, 3.55], [31.4, -0.21, 18.79, "H 2.17", 1.44, 4.82], [38.1, 0.41, 17.11, "H 1.85", 3.25, 4.68], [45.7, 1.07, 15.27, "H 2.12", 4.67, 5.11], [84.9, 3.9, 5.38, "Si 1.97", 5.8, 13.66], [94.5, 4.3, 3.21, "Si 2.14", 6.33, 15.29], [201.9, 3.07, 2.69, "H 2.12", 7.42, 13.86], [297.2, 0.43, 2.33, "Cl 2.59", 9.39, 11.08], [405.1, -2.6, 2.54, "Cl 3.94", 8.68, 9.97]]}}, "the_hardest_collision": {"about": "The step with the greatest force on the projectile, before anything had left. Its potential energy counts from the slab at rest and the projectile far away, and is a single point in each method on r²SCAN's structures. ", "fs": 84.9, "depth_Å": 3.9, "nearest_atom": "Si", "distance_Å": 1.97, "r²SCAN_force_eV_per_Å": 11.0, "the_projectile's_kinetic_energy_eV": 5.38, "potential_energy_eV": {"r²SCAN": 13.65, "r²SCAN+rVV10": 13.39, "PBEsol": 12.2, "RPBE": 14.14}, "the_methods'_spread": "1.94 eV, which is 8% of the impact's energy"}, "tests": [{"test": "The whole impact again in PBEsol, on the slab relaxed in that at the same lattice", "note": "This one reached its limit at 403 fs, and was continued while something was on its way out, for up to half as long again.", "outcome": "The Ar is reflected, and keeps 2.04 eV (8.1% of its energy). Nothing else leaves within 445 fs. No bond is left broken or new.", "the_projectile's_greatest_depth_Å": 4.93, "the_fastest_recoil_eV": 2.06}, {"test": "The whole impact again in RPBE, on the slab relaxed in that at the same lattice", "outcome": "The Ar is reflected, and keeps 1.82 eV (7.3% of its energy). Knocked off the top: H₂. Once relaxed, the slab's remaining atoms are within 1 Å of their places, and no bond between them is broken or new.", "the_projectile's_greatest_depth_Å": 4.77, "the_fastest_recoil_eV": 2.44}], "starting_structure": {"about": "36 atoms at and beneath the first contact, relaxed in r²SCAN. All places are in Cartesian Å, with x and y from the aim, and z from the host's top. The line of flight crosses x = y = 0 at z = 3.18.", "cell": [[11.067, 11.067, 0.0], [-11.067, 11.067, 0.0], [0.0, 0.0, 26.6]], "r²SCAN_gap_on_these_k-points_eV": 1.61, "atoms": ["Cl 0.87 4.87 1.18", "Cl 1.55 1.71 0.52", "Cl 3.96 4.01 0.45", "Si 2.00 3.64 0.00", "Cl -4.35 -3.50 -0.02", "Cl -1.29 -1.54 -0.07", "Cl -3.87 0.45 -0.15", "H 4.60 0.84 -0.81", "H -0.95 -4.64 -0.87", "H 2.29 -1.99 -0.92", "H 5.15 -1.36 -1.10", "Si -2.25 -0.16 -1.25", "H -1.35 1.01 -1.28", "H -2.74 3.13 -1.28", "H 4.25 -3.54 -1.47", "H 0.70 -0.30 -1.79", "H 3.18 2.40 -2.04", "H 0.42 5.22 -2.12", "H 0.42 -5.85 -2.12", "H -2.37 -3.18 -2.14", "Ge -3.66 3.96 -2.18", "Ge 1.65 -1.43 -2.20", "Ge 4.29 1.35 -2.21", "Si -1.28 -4.20 -2.25", "Ge 1.51 4.12 -2.27", "H -0.47 1.66 -2.85", "Ge 0.39 -3.05 -3.46", "Ge -2.87 -0.82 -3.51", "Ge 3.21 -0.27 -3.63", "Si -4.64 -2.57 -3.65", "Si 0.43 2.52 -3.66", "Ge -3.78 1.04 -4.86", "Ge -1.01 -1.66 -4.89", "Si -0.96 3.92 -4.94", "Si 1.80 1.13 -4.97", "Si 0.38 -0.22 -6.25"]}, "notes_on_the_results": {"doubts": ["The run reached its limit of steps at 417 fs, while an atom was still fast or loose or might rebound, so more might yet have happened."]}, "run_times": ["r²SCAN relaxation in VASP (184 atoms): 2,110 s on 32 vCPUs (AMD EPYC).", "single points of a free atom or molecule in VASP, in several spin states (r²SCAN) (1 atoms): 32 s on 16 vCPUs (AMD EPYC).", "a leg of a r²SCAN trajectory in VASP, 10 runs (185 atoms): 2,554 to 7,495 s each on 32 vCPUs (AMD EPYC, Intel Xeon).", "single points in VASP (r²SCAN, r²SCAN+rVV10, PBEsol, RPBE), 2 runs (184 to 185 atoms): 641 to 4,319 s each on 32 vCPUs (AMD EPYC).", "single points of a free atom or molecule in VASP, in several spin states (r²SCAN, r²SCAN+rVV10, PBEsol, RPBE) (1 atoms): 54 s on 16 vCPUs (AMD EPYC).", "r²SCAN single point in VASP, with Bader's charges by critic2 (184 atoms): 341 s on 32 vCPUs (AMD EPYC).", "PBEsol relaxation in VASP (184 atoms): 1,164 s on 32 vCPUs (AMD EPYC).", "single points of a free atom or molecule in VASP, in several spin states (PBEsol) (1 atoms): 13 s on 16 vCPUs (AMD EPYC).", "a leg of a PBEsol trajectory in VASP, 7 runs (185 atoms): 3,636 to 7,721 s each on 32 vCPUs (AMD EPYC, Intel Xeon).", "RPBE relaxation in VASP (184 atoms): 3,034 s on 32 vCPUs (AMD EPYC).", "single points of a free atom or molecule in VASP, in several spin states (RPBE), 2 runs (1 to 2 atoms): 24 to 37 s each on 16 vCPUs (AMD EPYC, Intel Xeon).", "a leg of a RPBE trajectory in VASP, 7 runs (185 atoms): 2,255 to 7,369 s each on 32 vCPUs (AMD EPYC, Intel Xeon).", "RPBE relaxation in VASP, after an impact (182 atoms): 3,109 s on 32 vCPUs (AMD EPYC)."]}